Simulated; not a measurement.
{"formula": "MgGa5O8", "space_group": "F-43m", "property": "lattice thermal conductivity", "of": {"temperature_K": 300}, "method": {"name": "harmonic phonons by finite displacements in r²SCAN", "program": "Our DFT code for the forces and phonopy 4.13 for the interpolation, with our own scripts for the force constants and sums", "known_error": "In our tests of r²SCAN, 11 of 136 crystals with a measured structure had an imaginary mode, and in 7 crystals whose lowest mode was at 20i to 73i cm⁻¹, VASP's lay within 9 cm⁻¹ of it."}, "notes": ["The electrons are smeared by 0.15 eV, which weakens any anomaly that comes from the Fermi surface.", "In a metal an imaginary mode can depend on the functional: in our test on a compound without moments, one of about 70i cm⁻¹ in r²SCAN was a real 75 in PBEsol.", "The k-points can move a metal's low modes far: in our tests a denser mesh raised one by half in one metal, and made a large imaginary one real in another."], "caution": "Some of these results are doubtful; see the notes after them.", "values": {"conductivity_W_per_m_K": null}, "structure": {"cell": {"a": 8.416}, "sites": [["Mg", "4a", 0, 0, 0], ["Ga", "4c", 0.25, 0.25, 0.25], ["Ga", "16e", 0.6265, 0.6265, 0.6265], ["O", "16e", 0.386, 0.386, 0.386], ["O", "16e", 0.8632, 0.8632, 0.8632]], "relaxed_in": "r²SCAN", "starting_structure": "a calculated one from the Alexandria database"}, "ground_state": {"method": "r²SCAN", "program": "our DFT code", "energy_above_hull_meV_per_atom": 117, "magnetic_order": "none"}, "notes_on_the_results": {"notes": ["No conductivity was calculated, since the Boltzmann equation needs every phonon to be real.", "The imaginary modes weren't calculated again with more k-points, although too few can make one where the bands are steep.", "There are imaginary modes at 2 of the 3 wavevectors that were calculated. The lowest calculated mode is 319i cm⁻¹ at X. It has 99% of its kinetic energy on O. O moves furthest. So the crystal, as calculated, would distort at 0 K.", "The remaining notes are on the crystal's structure and ground state.", "The ground state's Fermi level lies about 2.5 eV above a gap of about 2.8 eV, with 1 electron between them for every 14 atoms, and about 0.7 eV below a gap of about 0.4 eV, with 1 hole between them for every 14 atoms."]}, "run_times": {"this_property": ["Our DFT code, r²SCAN single point (14 atoms, 8×8×8 k-mesh): 23 s on 4 vCPUs (AMD EPYC).", "Our DFT code, r²SCAN single point, 24 runs: from 27 s (14 atoms, 8×8×8 k-mesh) to 64 s (28 atoms, 256 k-points) on 16 vCPUs (AMD EPYC), summing to 20 min.", "phonopy, phonon spectrum and thermal properties from given force constants (14 atoms): 2 s on 4 vCPUs (AMD EPYC).", "phonopy, phonon density of states from given force constants (14 atoms): 2 s on 4 vCPUs (AMD EPYC).", "Together these used 5.2 vCPU-hours."]}}